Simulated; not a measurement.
{"formula": "ZrW2B4", "space_group": "Immm", "property": "optical response and colour of a metal", "method": {"name": "r²SCAN", "program": "dft", "known_error": "In our tests on 21 metals, its reflectance near 633 nm missed the measured one by 4 percentage points in the median, but by 19 to 28 in copper, TiN and AuAl₂, and in an earlier test by 38 in VN."}, "notes": ["The spectrum is that of independent particles, without local fields or spin–orbit coupling. The free electrons' damping isn't calculated, but taken as 0.1 eV. The transitions between bands are smeared by 0.1 eV, and their lifetimes, which would smooth peaks and dips, are left out.", "A reflectance is a flat surface's at normal incidence, and the colour is that of its mirror reflection in daylight. They and ε are means over polarisations. The film is free-standing and has that mean ε, and the sunlight is AM1.5G. The sphere is far smaller than the wavelength, and a value for a range is a mean over photon energy.", "The lowest plasmon is taken as the first energy at which ε₁ rises through zero with an ε₂ under 2, or under 5 if that zero is sharp. The strongest peak of energy loss can lie far higher. Over 8 eV ε₁ often grazes zero, so the plasmon can be many eV wide, and another zero could have counted. Its energy hasn't been tested against measurement."], "structure": {"cell": {"a": 3.131, "b": 3.297, "c": 13.889}, "sites": [["Zr", "2a", 0, 0, 0], ["W", "4j", 0.5, 0, 0.1883], ["B", "4i", 0, 0, 0.431], ["B", "4j", 0.5, 0, 0.3623]], "relaxed_in": "r²SCAN", "starting_structure": "a calculated one from the Alexandria database"}, "values": {"unscreened_plasma_energy_of_free_electrons_eV": 5.76, "least_unscreened_plasma_energy_over_polarisations_eV": 5.42, "polarisation_of_plasmon_and_onset": "none, as they are those of the mean ε", "lowest_plasmon_eV": 23.71, "interband_onset_eV": null, "reflectance_percent": {"450 nm": 53, "550 nm": 58, "633 nm": 55, "650 nm": 56}, "permittivity_at_633_nm": {"ε1": 0.02, "ε2": 21}, "interband_ε2": {"0.5 eV": 63, "0.75 eV": 51, "1 eV": 45, "1.25 eV": 34, "1.5 eV": 27, "2 eV": 21, "3 eV": 14, "5 eV": 12}, "colour_CIELAB": {"L*": 80, "a*": -3, "b*": 3, "C*": 5}, "sunlight_absorbed_by_an_opaque_piece_percent": 37, "daylight_through_a_10_nm_film_percent": 19, "width_of_hyperbolic_range_eV": 0.0, "absorption_of_a_small_sphere_in_water_um2_per_um3": {"400 to 700 nm": 14, "700 to 1350 nm": 4.5}, "mean_interband_ε2_from_800_to_2500_nm": 43}, "ground_state": {"method": "r²SCAN", "program": "dft", "energy_above_hull_meV_per_atom": 55, "magnetic_order": "none"}, "notes_on_the_results": {"notes": ["The free electrons' plasma energy is 5.76 eV (5.8 along a, 6.0 along b and 5.4 along c). The mean ε₁ first rises through zero at 1.96 eV, but with an ε₂ of 21 that is too damped to count as a plasmon. The lowest zero that is sharp, or has little loss, is the plasmon at 23.71 eV.", "The mean ε₂ of the transitions between bands is already over 1 at 0.3 eV, the lowest energy that is looked at, so no onset is given. A clear window, in which it stays under 1 just above the plasmon, is looked for only where the plasmon lies under 5 eV.", "At 633 nm, by axis, ε is 2.1 + 22i along a, 2.4 + 23i along b and −4.4 + 19i along c. Depending on the polarisation, it reflects 53% along a, 54% along b and 58% along c, a contrast of 4 points by the unrounded values.", "The absorption of a small sphere of it in water has no strong, clear peak between 0.5 and 5 eV, but rises to 37 μm² per μm³ by 5 eV. The sphere's plasmon needs ε₁ near −3.5 and a small ε₂.", "From 6.83 eV to 8 eV, the highest that is looked at, ε₁ is negative for one polarisation and positive for another, and that is the widest of several such stretches. But to count as hyperbolic it has to be larger in size than ε₂ in both, and no such range is 0.05 eV wide. Within that stretch it comes nearest at 7.24 eV, where ε is 1.3 + 8.1i along a, −1.2 + 7.6i along b and 0.85 + 7.3i along c."]}, "run_times": {"this_property": ["r²SCAN single point with independent-particle optics (7 atoms, 784 k-points, 392-point k-mesh for the optics, 68 bands, k·p interpolation between the k-points): 56 s on 4 vCPUs (AMD EPYC)."]}}